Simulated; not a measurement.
{"formula": "CaZnGeO4", "space_group": "Cmcm", "property": "dielectric response", "method": {"name": "r²SCAN perturbation theory, at 0 K", "program": "dft", "known_error": "In our tests against measurements, in r²SCAN, electronic permittivities of main-group and closed-shell compounds were typically 4% too high (65 crystals), and static ones under 20 were 4% off (85, mostly measured at room temperature)."}, "notes": ["The indices and the reflectance, at normal incidence, hold well below the gap and above the vibrations, and the polarisability is by Clausius and Mossotti's relation. A single permittivity is a mean over directions, and the single index and the reflectance follow from the mean electronic permittivity. The principal indices are listed lowest first, and the birefringence is their spread.", "Tensors have x along a and y in the plane of a and b, and a Born tensor is that of the atom at its site's listed position, with a row for each direction of the field. An element's sites are numbered in the structure's order.", "The listed frequencies are harmonic, at Γ and transverse, with each degenerate set given once. Stability away from Γ wasn't calculated.", "The remaining notes are on the crystal's structure and ground state.", "The gap in r²SCAN is typically 20 to 30% too narrow, by our tests."], "structure": {"cell": {"a": 6.075, "b": 9.252, "c": 6.37}, "sites": [["Ca", "4a", 0, 0, 0], ["Zn", "4c", 0, 0.3435, 0.25], ["Ge", "4c", 0, 0.6414, 0.25], ["O", "8f", 0, 0.2516, 0.5232], ["O", "8g", 0.2205, 0.5146, 0.25]], "relaxed_in": "r²SCAN", "starting_structure": "a calculated one from the Alexandria database"}, "values": {"static_permittivity": 8.89, "electronic_permittivity": 3.37, "ionic_permittivity": 5.53, "refractive_index": 1.84, "principal_refractive_indices": [1.785, 1.842, 1.877], "birefringence": 0.091, "reflectance_below_the_gap": 0.087, "electronic_polarisability_Å3_per_formula_unit": 9.43, "static_permittivity_tensor": [[11.3, 0, 0], [0, 7.83, 0], [0, 0, 7.51]], "electronic_permittivity_tensor": [[3.19, 0, 0], [0, 3.39, 0], [0, 0, 3.52]], "born_charges_e": [{"site": "Ca", "mean": 2.53, "tensor": [[2.77, 0, 0], [0, 2.59, 0.12], [0, -0.11, 2.22]]}, {"site": "Zn", "mean": 2.06, "tensor": [[1.65, 0, 0], [0, 2.08, 0], [0, 0, 2.46]]}, {"site": "Ge", "mean": 3.09, "tensor": [[2.77, 0, 0], [0, 3.12, 0], [0, 0, 3.4]]}, {"site": "O1", "mean": -1.89, "tensor": [[-1.21, 0, 0], [0, -2.02, -0.18], [0, -0.29, -2.44]]}, {"site": "O2", "mean": -1.96, "tensor": [[-2.39, 0.19, 0], [0.2, -1.88, 0], [0, 0, -1.6]]}], "infrared_active_frequencies_cm-1": [123, 141, 187, 196, 230, 265, 273, 309, 327, 332, 358, 434, 451, 500, 656, 713, 721, 774], "permittivity_that_each_adds": [1.01, 0.0, 0.0, 0.75, 0.01, 0.63, 0.36, 0.34, 0.06, 0.35, 0.5, 0.59, 0.22, 0.08, 0.26, 0.26, 0.08, 0.03], "other_optical_frequencies_cm-1": [55, 100, 137, 142, 163, 193, 253, 254, 254, 270, 324, 373, 384, 412, 437, 465, 508, 664, 727, 727, 757], "highest_polar_longitudinal_frequency_cm-1": 808}, "ground_state": {"method": "r²SCAN", "program": "dft", "energy_above_hull_meV_per_atom": 36, "magnetic_order": "none"}, "notes_on_the_results": {"notes": ["Of the 5.53 that the ions add to the mean permittivity, 1.01 comes from the vibration at 123 cm⁻¹ (kinetic energy 63% Zn, 20% O and 17% Ge), 0.75 from that at 196 cm⁻¹ (63% O and 24% Ca) and 0.63 from that at 265 cm⁻¹ (68% Ca, 20% Ge and 11% O). The polar vibrations' mean frequency, weighted by what each adds and taken over inverse squares, is 217 cm⁻¹.", "The lowest optical vibration's kinetic energy is 49% Zn, 33% Ge and 18% O, and the highest one's 94% O.", "The structure's symmetry forbids piezoelectricity."]}, "run_times": {"this_property": ["r²SCAN DFPT Γ-point phonons, permittivity and Born charges with their ground state (14 atoms, 48 k-points, further k-points of its own for the field's response): 31 s on 16 vCPUs (Intel Xeon)."]}}